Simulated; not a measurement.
{"formula": "TlSmP2Se6", "space_group": "P2_1", "property": "band gap under pressure", "method": {"name": "r²SCAN+rVV10, from cells of slightly less and more volume with the shape and atoms relaxed, at 0 K", "program": "our DFT code", "known_error": "In our tests of r²SCAN on nine mostly stiff crystals without moments, the gap's dE/d ln V was on average 1.0 eV from the measured one and its dE/dP 7 meV per GPa, though a soft crystal's error per GPa can be many times that; none of those tests used our PAW files with 4f in the core."}, "notes": ["With 4f held in the core, the band edges are those of the other electrons, and the real crystal may have a 4f level between them.", "The slopes leave out spin–orbit coupling, which can change them.", "The remaining notes are on the crystal's structure and ground state.", "Sm is calculated as trivalent, with its 4f electrons held in the core, so their moment and levels are left out. Its PAW file is pslibrary's, regenerated with an added f projector that was set by agreement with VASP.", "Sm's empty 4f level may really lie below the conduction band, and narrow the gap.", "The gap in r²SCAN+rVV10 is typically 20 to 30% too narrow, by our tests.", "The ground state's values with spin–orbit coupling are our DFT code's without it, plus the changes that VASP finds in r²SCAN, since our DFT code can't add it with our PAW files that hold 4f electrons in the core."], "structure": {"cell": {"a": 6.797, "b": 7.61, "c": 10.147, "beta": 90.78}, "sites": [["Tl", "2a", 0.1865, 0, 0.4923], ["Sm", "2a", 0.2876, 0.7809, 0.9979], ["P", "2a", 0.1874, 0.2876, 0.8211], ["P", "2a", 0.3104, 0.5066, 0.6991], ["Se", "2a", 0.0889, 0.6926, 0.2617], ["Se", "2a", 0.0969, 0.7151, 0.7275], ["Se", "2a", 0.1347, 0.4085, 0.0168], ["Se", "2a", 0.3487, 0.411, 0.5035], ["Se", "2a", 0.4242, 0.0887, 0.8231], ["Se", "2a", 0.4275, 0.0887, 0.1805]], "relaxed_in": "r²SCAN+rVV10", "starting_structure": "a calculated one from the Materials Project"}, "values": {"gap_slope_with_pressure_meV_per_GPa": -92.1, "gap_slope_with_log_volume_eV": 2.65, "least_direct_gap_slope_with_log_volume_eV": 2.14, "hydrostatic_bulk_modulus_GPa": 28.8}, "ground_state": {"method": "r²SCAN+rVV10", "program": "our DFT code", "energy_above_hull_meV_per_atom": 0, "band_gap_eV": 1.68, "band_gap_with_spin_orbit_eV": 1.66, "magnetic_order_without_4f_moments": "none"}, "notes_on_the_results": {"notes": ["With 2% less and more volume (steps of 0.02 in ln V), and the shape and atoms relaxed, the pressure changes by +0.62 and −0.53 GPa, which is a bulk modulus of 28.8 GPa. Each 1% of volume changes a by 0.25%, b by 0.28% and c by 0.47%, and the angles too.", "The r²SCAN+rVV10 gap changes by −53 meV when squeezed and by +53 meV when stretched, so dE/d ln V is 2.65 eV and dE/dP is −92.1 meV per GPa.", "The least direct gap changes by −44 meV when squeezed and by +42 meV when stretched, so its dE/d ln V is 2.14 eV and its dE/dP is −74.5 meV per GPa."]}, "run_times": {"this_property": ["Our DFT code, r²SCAN+rVV10 relaxation in a fixed cell, 7 runs (20 atoms, 72 k-points): from 32 s (1 step) to 1.9 min (6 steps) on 16 vCPUs (AMD EPYC), summing to 8.4 min.", "Our DFT code, r²SCAN+rVV10 single point with band energies, 3 runs (20 atoms, 24 k-points, bands at 39 k-points): 23 to 26 s each on 16 vCPUs (AMD EPYC), summing to 75 s.", "Together these used 2.6 vCPU-hours."]}}